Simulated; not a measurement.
{"formula": "CaAlSiN3", "space_group": "Cc", "property": "relaxed structure and ground state", "method": {"name": "r²SCANh", "program": "dft", "in_general": "The crystal is relaxed with density functional theory in a plane-wave PAW code, using r²SCANh, a hybrid of r²SCAN with a tenth of exact exchange, with spin. DFT starts from a learned potential's guess (PET-MAD or PET-OMat) where that lies near the starting structure, and from the starting structure too where the guess goes far. A few collinear magnetic orders are tried wherever a moment survives, and the relaxation keeps the starting symmetry unless such an order lowers it. All this is at 0 K, for perfectly ordered crystals, without zero-point energy, spin–orbit coupling, a Hubbard U or long-range dispersion forces. Here r²SCAN relaxes each crystal first and searches its magnetic orders. r²SCANh then relaxes it again on a coarser k-mesh, and its energy is corrected to the usual mesh by the change that r²SCAN shows between the two. That leaves an error of about 2 meV per atom in an insulator, and up to 20 in a metal. Where both functionals give a crystal no moments and a gap of over 0.15 eV, and r²SCAN shows that the coarser mesh displaces its structure, that is corrected in the same way.", "caveats": ["Al and Si are usually mixed on one site. Here they are ordered, in Cc."]}, "structure": {"cell": {"a": 9.833, "b": 5.638, "c": 5.031, "beta": 90.12}, "sites": [["Ca", "4a", 0, 0.1875, 0], ["Al", "4a", 0.1766, 0.3407, 0.4676], ["Si", "4a", 0.3278, 0.1569, 0.9725], ["N", "4a", -0.0051, 0.2541, 0.5069], ["N", "4a", 0.2166, 0.3605, 0.1047], ["N", "4a", 0.292, 0.1156, 0.6308]], "relaxed_in": "r²SCANh", "starting_structure": "a guess, made by putting its elements into the structure of NaSi2N3 from the Materials Project", "before_relaxation": {"space_group": "Cc", "cell": {"a": 9.791, "b": 5.683, "c": 5.047, "beta": 90}, "sites": [["Ca", "4a", 0, 0.1641, 0], ["Al", "4a", 0.1707, 0.3461, 0.4715], ["Si", "4a", 0.3293, 0.1539, 0.9715], ["N", "4a", 0, 0.2733, 0.5141], ["N", "4a", 0.2191, 0.3747, 0.124], ["N", "4a", 0.2809, 0.1253, 0.624]]}}, "values": {"volume_Å3_per_atom": 11.62, "density_g_per_cm3": 3.27, "formation_energy_eV_per_atom": -1.542, "band_gap_eV": 4.59, "least_direct_gap_eV": 4.62, "magnetic_order": "none"}, "notes_on_the_results": {"notes": ["Relaxed CaAlSiN₃: space group Cc, 12 atoms in the primitive cell, 11.62 Å³ per atom, 3.27 g/cm³", "Neighbours: Ca has 6 N (5 at 2.40 to 2.58 and 1 at 3.15 Å), 1 Al at 3.05 Å and 4 Si at 3.05 to 3.27 Å [4 more N at 3.38 to 3.45 Å]. Al has 4 N (2 at 1.86, 1 at 1.87 and 1 at 1.89 Å) [AlN₄ tetrahedron, angles 105 to 114°]. Si has 4 N (1 at 1.72, 1 at 1.73 and 2 at 1.77 Å) [SiN₄ tetrahedron, angles 106 to 113°]. N1 has 1 Si at 1.73 Å, 1 Al at 1.86 Å (Si–N–Al 146°) and 4 Ca (3 at 2.49 to 2.58 and 1 at 3.15 Å). N2 has 1 Si at 1.72 Å, 2 Al at 1.86 and 1.87 Å and 1 Ca at 2.40 Å. N3 has 2 Si at 1.77 Å, 1 Al at 1.89 Å and 1 Ca at 2.42 Å. The shortest Si–Si distance is 3.08 Å, Al–Si 3.08 Å, Al–Al 3.09 Å and Ca–Ca 3.29 Å.", "Formation energy: −1.542 eV per atom, from fcc Ca (space group Fm-3m), fcc Al (space group Fm-3m), Si (space group Fd-3m) and N₂ molecules.", "Magnetism: no moments.", "r²SCAN had relaxed the crystal to 11.69 Å³ per atom.", "Band gap (r²SCANh): 4.59 eV, indirect, from a point near k = (0, 0, 0.17) to Γ. At their nearest, the two edges' k-points lie 0.21 Å⁻¹ apart. The least direct gap is 4.62 eV, at Γ. On this structure r²SCAN's gap is 3.82 eV, and its least direct gap is 3.84 eV. Here k is in the reciprocal axes of the conventional cell."]}, "run_times": {"this_calculation": ["The learned potential PET-MAD, first guess at the structure, which DFT may not use (12 atoms): 11 s on 4 vCPUs (AMD EPYC).", "r²SCAN single point, 4 runs (12 atoms): from 4 s (24 k-points) to 17 s (256 k-points) on 4 vCPUs (AMD EPYC), summing to 44 s.", "r²SCAN relaxation (12 atoms, 72 k-points, 5 steps): 9 s on 4 vCPUs (AMD EPYC).", "r²SCANh relaxation (12 atoms, 24 k-points, 5 steps): 24 s on 16 vCPUs (AMD EPYC).", "r²SCAN single point with band energies (12 atoms, 72 k-points, bands at 122 k-points): 9 s on 16 vCPUs (AMD EPYC).", "r²SCAN single point with band energies (12 atoms, 72 k-points, bands at 15 k-points): 10 s on 4 vCPUs (AMD EPYC).", "r²SCANh single point with band energies (12 atoms, 32 k-points, bands at 1 k-point): 8 s on 16 vCPUs (AMD EPYC).", "Together these used 16 vCPU-minutes."]}}